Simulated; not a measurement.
{"formula": "MnPO4", "space_group": "Pnma", "property": "Bader charges", "method": {"name": "r²SCAN+U (U = 1.7 eV on Mn), with Bader's analysis of the density", "program": "our DFT code", "known_error": "In our tests on over 100 crystals, our DFT code's and VASP's mean charges of an element differed by 0.01 e in the median, and by about 0.3 e at most, in perchlorates, where our DFT code's match a calculation with all the electrons."}, "notes": ["A Bader charge is not an oxidation state: in a salt it's usually smaller, and in an alloy it also counts how the atoms share the space.", "Our own script averages the atoms' charges, and gives any maximum of the density on a bond between two like atoms of a non-metal or metalloid to those atoms.", "The remaining notes are on the crystal's structure and ground state.", "In our tests on oxides, the gap in r²SCAN with a U missed measured ones by 0.5 eV on average, and was about as often too wide as too narrow.", "r²SCAN+U can choose the wrong magnetic order, or give one to a crystal that really has none."], "structure": {"cell": {"a": 9.681, "b": 5.941, "c": 4.812}, "sites": [["Mn", "4c", 0.2134, 0.25, 0.0838], ["P", "4c", 0.4023, 0.25, 0.6012], ["O", "4c", 0.0583, 0.25, 0.8505], ["O", "4c", 0.3773, 0.25, 0.2872], ["O", "8d", 0.1673, 0.5476, 0.2477]], "relaxed_in": "r²SCAN+U (U = 1.7 eV on Mn)", "starting_structure": "a calculated one from the Open Quantum Materials Database"}, "values": {"mean_charges_e": {"Mn": 1.94, "P": 3.88, "O": -1.46}, "mean_basin_volumes_Å3": {"Mn": 8.5, "P": 2.7, "O": 14.5}}, "ground_state": {"method": "r²SCAN+U", "program": "our DFT code", "energy_above_hull_meV_per_atom": 16, "magnetic_order": "antiferromagnetic"}, "notes_on_the_results": {"notes": ["The remaining notes are on the crystal's structure and ground state.", "The crystal lies 16 meV per atom above another structure of this formula, one built by analogy with a form of MnAsO₄, in space group P2_1/c."]}, "run_times": {"this_property": ["Our DFT code, r²SCAN+U single point with Bader charges (24 atoms, 144 k-points, spin-polarised): 30 s on 16 vCPUs (AMD EPYC)."]}}